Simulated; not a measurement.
{"film": "amorphous InGaZnO₄ (cooled at 3 K/ps)", "defect": "one N in place of an O", "series": "N atoms in place of O in amorphous InGaZnO₄ (cooled at 3 K/ps), from site to site", "method": "Plane-wave PAW DFT in our DFT code, at the one k-point (¼, ¼, ¼) and at the film's own fixed lattice. r²SCAN found the structures, with the middle of a smooth cutoff at 330 eV in the searches and then at 540 eV. HSE06, DD-PBE0 and HISS are single points at those structures, at 510 eV. DD-PBE0 has 1/ε∞ = 0.275 of exact exchange, by the film's calculated ε∞, and HISS is a double range-separated hybrid. An even number of electrons was relaxed without spin, and then tested for a lower magnetic state in r²SCAN, but not in the hybrids. \"HSE06, relaxed\" is no single point, but has each structure converged again in HSE06. At each charge DFT relaxed starting structures about the site. Where a first round of those gave a form of the wanted sort, with an even number of electrons, a learned potential proposed more. The lowest form of that sort was taken, which needn't be the lowest in the cell. Where hops were searched, it then settled, step by step, into any lower minimum that it reaches with its charge kept, either over less than 0.2 eV or, if that minimum is no hop away, by a way no higher than its lowest hop. The film wasn't annealed about it. At −1 it's the ion N³⁻ at the chosen O's site, or within 2.5 Å of it. At 0 that N has one hole, and at +1 it's bonded to a neighbouring O, wherever the two then lie. A lone N with two holes, or one that is bonded to several O, wasn't searched. A single hole counts as trapped if two atoms have at least 0.45 of its spin in r²SCAN, by Hirshfeld's moments. r²SCAN tends to spread a hole, and to distort the film too little about it. It may find none where a hybrid would, and the hybrids' single points may bind one too weakly. That, or a missed form, would make the correlation energy U too low. A formation energy has the Fermi level at the same method's conduction edge, counts N from ½N₂ and O from ½O₂ at rest, and has Kumagai and Oba's correction for a charge's images. A level (q/q′) is the Fermi level at which those charges' lowest forms tie. Unless they say otherwise, levels are counted from the same method's conduction edge in the perfect cell, with its atoms at rest, so a positive one is in the band. The valence edge is that cell's highest filled level, and a level under it means that the holes would rather be in the band. Two charges' forms may lie at different places, and what is calculated from both then includes the energy of that move. The edges are from a 2×2×2 mesh through Γ. Electrons that spread over more than a quarter of the atoms are the band's, and give no value. Atoms' charges and spins, lengths and harmonic wavenumbers are r²SCAN's, the last with all but the defect's own atoms held. A free energy adds the ideal gases, those atoms' modes and an O₂'s spin states, less the chosen O's three modes for each O of the film that those atoms include or replace, and no other change in the film's vibrations or edges. To see whether the glass itself had relaxed, each of r²SCAN's forms was undone and relaxed, which can miss a gain. A form one hop away wasn't, and may include one. It's the end of a hop that was recorded, and others may end lower. In, Ga and Zn count as bonded to O, F or N within 2.65, 2.35 and 2.5 Å, and to Cl within 0.35 more. Two anions are bonded within 2.1 Å, or 2.3 with Cl. A metal's count of O leaves out an added O₂. Its bond to O is broken or made if it passes that length by 0.15 Å on both sides. Coordinates are in Å from the middle of the defect's anions, or from the O that has most of a lone hole, as are a form's distances to the chosen site and to other forms. The film's change leaves out any atom that is added or taken out, with its bonds.", "film's_making": "The film is modelled by 8 cubic, periodic and stoichiometric cells of 168 atoms, with no surface and no hydrogen of their own. A learned potential cooled each from a melt, at 3 K/ps from 1,900 to 700 K, at no pressure. r²SCAN relaxed the cells to zero pressure, though a cube keeps a shear stress of about 1 GPa, and aged them: it put a vacancy (neutral, and +2) or a proton at each O, or a hydride beside each metal atom, relaxed, undid that and relaxed again, and kept any form that was over 0.04 eV lower with no O–O or metal–metal bond. A wider search can still find lower ones. A sputtered or ALD film isn't made so, and its structure may differ.", "known_errors": "At 30 sites of ten such defects in three compositions, r²SCAN's search was repeated with up to twice the starts and other random shakes. Of their 55 forms, 51 kept their energy within 0.05 eV. The other four differed by 0.3 to 0.5 eV (20 to 35% of r²SCAN's mean gap), two each way, so a search can miss a lower form. In cells four times as large, relaxed again in r²SCAN at the lower cutoff and with no new search, 55 formation energies moved by 0.13 eV, and 39 levels by 0.12 (root mean squares; both about 9% of that gap). Those of charged added O, of two holes and of two trapped electrons moved by up to 0.5. At the same structures, 16 r²SCAN levels differed in VASP by 0.04 eV, and 47 formation energies by 0.08 (root mean squares; 3 and 6% of that gap). From each method's conduction edge, 27 two-electron levels of added O, and of N, F or Cl in an O's place, lay on average 0.60 eV higher in r²SCAN than in the RPA with G₀W₀'s edge, and 0.42 higher in HSE06 (20 and 14% of G₀W₀'s gap). DD-PBE0's and HISS's differed from the RPA's by 2 and 4% of it (root mean squares).", "lab_check": "No energy or level of this defect in an amorphous film was compared with a measurement, so those and their trends with composition are unchecked. In crystals, the enthalpies of making Zn₃N₂, GaN and InN from their metals' oxides and N₂, with O₂ given off, were compared with measured ones, at 298 K and with r²SCAN's harmonic modes. HSE06's were 8% too low (0.39 eV for each N; a root mean square), which misses our bar of 0.2 eV, DD-PBE0's 8%, r²SCAN's 6% and HISS's 3%. HSE06's changes between metals were off by 22% of the measured changes, within our bar of 50%. In crystalline ZnO, the (0/−1) level's depth under the conduction edge was compared with a measured optical threshold. HSE06's was 45% too shallow (0.95 eV), which misses our bar of 0.3 eV, r²SCAN's 72%, DD-PBE0's 30% and HISS's 27%, though a threshold can overstate a level's depth. There HSE06 puts most of the neutral form's hole on N, as is observed. The level's change between oxides is unchecked. HSE06's gap of amorphous InGaZnO₄ is 21% under measured ones, and DD-PBE0's and HISS's are 8 to 9% over.", "cell": {"atoms": "In24 Ga24 Zn24 O96", "side_Å": 12.88, "film's_density_g/cm³": 5.88}, "site": "cell 5, site 112 (In2GaZn), an O that was chosen at random, apart from its cell's others", "that_O_in_the_perfect_film": {"its_metals_(and_how_many_O_each_has)": "Zn at 1.96 Å (5 O), Ga at 2.02 Å (6 O), In at 2.19 Å (6 O), In at 2.26 Å (5 O)", "Bader_charge_e": -1.29, "electron's_potential_energy_over_the_mean_at_O_eV": -0.13, "atoms_within_3.5_Å_of_it_xyz": "O 0.00 0.00 0.00; Zn 1.23 -1.47 0.41; Ga 0.49 0.56 -1.88; In -1.91 -0.09 1.08; In 0.50 2.05 0.80; O 1.99 -0.82 -1.66; O 1.42 2.16 -1.10; O -1.50 2.06 1.21; O -1.10 1.79 -2.08; O -0.42 -0.99 -2.85; O -0.63 0.15 3.00; O 0.63 -3.05 -0.84; O 1.87 1.56 2.19; O 0.54 -2.61 1.94; O -3.32 0.10 -0.45; Ga 0.95 -2.18 -2.46"}, "cell's_gap_eV": {"r²SCAN": 1.35, "HSE06": 2.49, "DD-PBE0": 3.43, "HISS": 3.4, "HSE06, relaxed": 2.57}, "calculated_static_permittivity_in_the_correction": 12.8, "charges": [{"charge": "+1", "starting_structures": "33", "it_is": "N bonded to an O", "bonds": ["O–N at 1.545 Å"], "its_anions": [{"atom": "O", "its_metals_(and_how_many_O_each_has)": "In at 2.12 Å (5 O), In at 2.30 Å (5 O)", "Bader_charge_e": -0.89}, {"atom": "N", "its_metals_(and_how_many_O_each_has)": "Ga at 1.99 Å (5 O), Zn at 2.02 Å (4 O), In at 2.12 Å (5 O)", "Bader_charge_e": -0.91}], "from_the_chosen_site_Å": 0.91, "film's_change": {"furthest_move": "O by 1.25 Å", "move_over_0.5_Å": "3 O, 1 Zn and 1 In", "bonds_broken": "1 In–O, 1 Ga–O and 3 Zn–O", "bonds_made": "2 In–O and 1 Zn–O"}, "atoms_within_3.5_Å_xyz": "O -0.24 0.68 0.29; N 0.24 -0.68 -0.29; In -1.57 -1.16 0.70; Ga 0.86 -0.16 -2.11; In 1.46 1.87 0.69; Zn 1.65 -2.01 0.25; O 1.80 1.43 -1.41; O -0.31 -0.57 2.82; O -0.81 1.03 -2.59; O 2.38 0.60 1.95; O -3.02 -0.68 -0.72; Ga -2.52 0.54 -1.95; In 0.08 2.83 -1.90; O 2.41 -1.54 -1.87; O -2.89 0.21 1.83", "its_own_atoms'_wavenumbers_cm⁻¹": [760, 606, 493, 434, 296, 266], "highest_filled_Kohn–Sham_level,_where_it's_over_the_valence_edge_and_lies_at_the_defect,_from_the_conduction_edge_eV": {"r²SCAN": -0.94, "HSE06": -1.91, "DD-PBE0": -2.83, "HISS": -2.79, "HSE06, relaxed": -1.83}, "formation_energy_eV": {"r²SCAN": 5.38, "HSE06": 5.56, "DD-PBE0": 6.01, "HISS": 6.23, "HSE06, relaxed": 5.6}, "of_which_the_images'_correction_in_r²SCAN_eV": 0.05, "to_add_for_a_free_energy_eV": {"against": "1 bar of N₂ and 0.2 bar of O₂"}}, {"charge": "0", "starting_structures": "7, of which 1 shared their charge with a band, or had no bond to hold it", "its_anions": [{"atom": "N", "its_metals_(and_how_many_O_each_has)": "Zn at 1.94 Å (4 O), Ga at 2.02 Å (5 O), In at 2.16 Å (5 O), In at 2.48 Å (4 O)", "Bader_charge_e": -1.2, "spin": 0.66}], "atoms_with_at_least_0.1_of_the_hole's_spin": [{"atom": "N", "its_metals_(and_how_many_O_each_has)": "Zn at 1.94 Å (4 O), Ga at 2.02 Å (5 O), In at 2.16 Å (5 O), In at 2.48 Å (4 O)", "Bader_charge_e": -1.2, "spin": 0.66, "is_the_defect's_own_atom": true}, {"atom": "O", "its_metals_(and_how_many_O_each_has)": "In at 2.02 Å (4 O), Zn at 2.06 Å (5 O), In at 2.21 Å (5 O), Ga at 2.26 Å (5 O)", "Bader_charge_e": -1.25, "spin": 0.1, "from_the_first_Å": 2.8, "is_the_defect's_own_atom": false}], "from_the_chosen_site_Å": 0.13, "film's_change": {"furthest_move": "O by 0.15 Å"}, "atoms_within_3.5_Å_xyz": "N 0.00 0.00 0.00; Zn 1.30 -1.34 0.50; Ga 0.50 0.68 -1.84; In -1.87 -0.04 1.08; In 0.60 2.25 0.87; O 2.05 -0.70 -1.67; O -1.39 2.11 1.21; O 1.45 2.29 -1.05; O -0.39 -0.90 -2.83; O -1.10 1.93 -2.12; O 0.68 -2.92 -0.78; O -0.60 0.25 3.08; O 0.60 -2.53 2.02; Ga 1.00 -2.07 -2.41; O -3.34 0.24 -0.40; O 1.93 1.66 2.25", "formation_energy_eV": {"r²SCAN": 4.73, "HSE06": 4.86, "DD-PBE0": 4.88, "HISS": 4.99, "HSE06, relaxed": 4.84}}, {"charge": "−1", "starting_structures": "25", "it_is": "a nitride ion", "its_anions": [{"atom": "N", "its_metals_(and_how_many_O_each_has)": "Zn at 1.93 Å (4 O), Ga at 1.97 Å (5 O), In at 2.13 Å (5 O), In at 2.16 Å (4 O)", "Bader_charge_e": -1.53}], "from_the_chosen_site_Å": 0.03, "film's_change": {"furthest_move": "O by 0.29 Å", "bonds_made": "1 In–O"}, "atoms_within_3.5_Å_xyz": "N 0.00 0.00 0.00; Zn 1.18 -1.46 0.45; Ga 0.46 0.48 -1.85; In -1.86 -0.13 1.02; In 0.52 1.95 0.77; O 2.03 -0.87 -1.76; O 1.45 2.17 -1.16; O -1.44 2.24 1.38; O -1.16 1.79 -2.21; O -0.60 0.11 3.06; O -0.43 -1.09 -2.89; O 0.65 -3.09 -0.83; O -3.35 0.08 -0.45; O 0.56 -2.69 1.98; O 1.87 1.68 2.28; Ga 0.97 -2.23 -2.46", "its_own_atoms'_wavenumbers_cm⁻¹": [638, 593, 467], "highest_filled_Kohn–Sham_level,_where_it's_over_the_valence_edge_and_lies_at_the_defect,_from_the_conduction_edge_eV": {"HSE06": -1.91, "DD-PBE0": -2.82, "HISS": -2.72, "HSE06, relaxed": -1.91}, "formation_energy_eV": {"r²SCAN": 3.92, "HSE06": 3.7, "DD-PBE0": 3.33, "HISS": 3.51, "HSE06, relaxed": 3.66}, "of_which_the_images'_correction_in_r²SCAN_eV": 0.12, "to_add_for_a_free_energy_eV": {"against": "1 bar of N₂ and 0.2 bar of O₂", "100 °C": -0.04}}], "between_the_charges'_forms_in_r²SCAN_Å": {"+1 and 0": 1.0, "+1 and −1": 0.9, "0 and −1": 0.1}, "levels_from_the_conduction_edge_eV": {"(+1/−1)": {"r²SCAN": -0.73, "HSE06": -0.93, "DD-PBE0": -1.34, "HISS": -1.36, "HSE06, relaxed": -0.97}, "(+1/0)": {"r²SCAN": -0.65, "HSE06": -0.71, "DD-PBE0": -1.13, "HISS": -1.24, "HSE06, relaxed": -0.76}, "(0/−1)": {"r²SCAN": -0.81, "HSE06": -1.16, "DD-PBE0": -1.55, "HISS": -1.48, "HSE06, relaxed": -1.19}}, "those_levels_over_the_valence_edge_eV": {"(+1/−1)": {"r²SCAN": 0.62, "HSE06": 1.55, "DD-PBE0": 2.09, "HISS": 2.04, "HSE06, relaxed": 1.6}, "(+1/0)": {"r²SCAN": 0.7, "HSE06": 1.78, "DD-PBE0": 2.3, "HISS": 2.16, "HSE06, relaxed": 1.81}, "(0/−1)": {"r²SCAN": 0.54, "HSE06": 1.33, "DD-PBE0": 1.88, "HISS": 1.92, "HSE06, relaxed": 1.39}}, "correlation_energy_U,_the_second_electron's_level_less_the_first's_eV": {"r²SCAN": -0.16, "HSE06": -0.45, "DD-PBE0": -0.42, "HISS": -0.24, "HSE06, relaxed": -0.43}, "stablest_of_these_charges_at_the_conduction_edge,_before_any_hop": {"r²SCAN": "−1", "HSE06": "−1", "DD-PBE0": "−1", "HISS": "−1", "HSE06, relaxed": "−1"}, "those_methods_agree_on_it": true, "formation_energy_of_this_site's_bare_vacancy,_before_any_settling_elsewhere,_by_charge_eV": {"+2": {"r²SCAN": 3.21, "HSE06": 3.48, "DD-PBE0": 4.34, "HISS": 4.65}, "0": {"r²SCAN": 4.15, "HSE06": 4.11, "DD-PBE0": 4.2, "HISS": 4.71, "HSE06, relaxed": 4.07}}, "energy_of_filling_it_from_½N₂,_with_electrons_at_the_conduction_edge_eV": {"from charge 0 to −1": {"r²SCAN": -0.23, "HSE06": -0.41, "DD-PBE0": -0.87, "HISS": -1.2, "HSE06, relaxed": -0.41}, "from charge +2 to −1": {"r²SCAN": 0.71, "HSE06": 0.22, "DD-PBE0": -1.01, "HISS": -1.14}}, "note_on_the_runs": "A run of rough relaxations has up to four, with the time of all and the steps of the longest.", "run_times": ["rough r²SCAN relaxations of a search, in our DFT code, 32 runs (168 atoms): 100 to 2,134 s each on 4 vCPUs (AMD EPYC, Intel Xeon).", "relaxations with a learned potential, and not DFT, 2 runs (168 atoms): 10 to 15 s each on one shared H100.", "r²SCAN relaxation and single point, in our DFT code, 4 runs (168 atoms): 190 to 331 s each on 8 vCPUs (AMD EPYC, Intel Xeon).", "single points in HSE06, DD-PBE0, HISS, with the search for lower states, in our DFT code, 3 runs (168 atoms): 44 to 124 s each on one H100.", "HSE06 relaxation and single point, in our DFT code, 3 runs (168 atoms): 24 to 48 s each on one H100.", "r²SCAN force constants by finite differences, in our DFT code, 3 runs (168 atoms): 174 to 628 s each on 8 vCPUs (AMD EPYC).", "the molecule N₂ in each method, with its modes, in our DFT code (2 atoms): 189 s on 8 vCPUs (AMD EPYC).", "the molecule O₂ in each method, in our DFT code (2 atoms): 256 s on 8 vCPUs (AMD EPYC).", "rough r²SCAN relaxations of a search, in our DFT code (168 atoms): 42 s on 8 vCPUs (Intel Xeon).", "single points in HSE06, DD-PBE0, HISS, with the search for lower states, in our DFT code (168 atoms): 40 s on one H200.", "HSE06 relaxation and single point, in our DFT code (168 atoms): 27 s on one H200.", "single points in r²SCAN, HSE06, DD-PBE0, HISS, with the search for lower states, in our DFT code (168 atoms): 118 s on one H200.", "single points in HSE06, with the search for lower states, in our DFT code (168 atoms): 39 s on one H200."]}